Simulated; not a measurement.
{"formula": "Ag2MnF6", "space_group": "C2/m", "property": "refractive index and optical absorption", "method": {"name": "r²SCAN+U by independent particles, moved to HSE06's gap, without excitons, local fields, phonons or spin–orbit coupling", "program": "dft", "known_error": "We have no test on magnets, and in our tests on 54 other crystals with direct gaps over 1.2 eV, it missed the refractive index measured below the gap by 3% on average."}, "notes": ["In a magnet one shift for all transitions is crude, and those within an ion's own shell, which colour many such crystals, are missing.", "The onsets share the error of HSE06's gap. In our tests on 44 magnetic insulators of 3d metals, HSE06 missed the measured gap, mostly an edge of absorption, by 0.7 eV on average, and was usually too wide.", "Coordinates of k are in the reciprocal axes of the conventional cell.", "The remaining notes are on the crystal's structure and ground state.", "In our tests on five chlorides and bromides, the gap in r²SCAN with a U was up to 1.5 eV too narrow. We have tested no fluoride, whose gap may be several eV too narrow.", "r²SCAN+U can choose the wrong magnetic order, or give one to a crystal that really has none."], "caution": "The crystal's structure or ground state is in some doubt; see the notes after the results.", "values": {"refractive_index_at_long_wavelengths": 1.89, "electronic_permittivity": 3.58, "refractive_index_at_589_nm": 2.02, "refractive_index_at_589_nm_by_polarisation": {"at 30° from c": 1.96, "at 55° from a": 2.0, "along b": 2.1}, "birefringence_at_long_wavelengths": 0.071, "birefringence_at_589_nm": 0.14, "abbe_number": 6.8, "onset_of_direct_absorption_at_1_per_μm_eV": 2.99, "onset_above_band_gap_eV": 0.2, "onset_of_direct_absorption_at_10_per_μm_eV": 3.11, "direct_absorption_at_589_nm_per_μm": 0, "efficiency_of_an_ideal_solar_cell_0.5_μm_thick_by_direct_absorption_percent": 4.5}, "structure": {"cell": {"a": 6.63, "b": 7.154, "c": 5.624, "beta": 114.47}, "sites": [["Ag", "4i", 0.354, 0, 0.6356], ["Mn", "2a", 0, 0, 0], ["F", "4i", 0.2815, 0, 0.0219], ["F", "8j", 0.0807, 0.175, 0.2594]], "relaxed_in": "r²SCAN+U (U = 1.7 eV on Mn)", "starting_structure": "a calculated one from the Alexandria database"}, "ground_state": {"method": "r²SCAN+U", "program": "dft", "energy_above_hull_meV_per_atom": 0, "magnetic_order": "ferromagnetic", "kind_of_order_is_decided_in_this_method": false}, "notes_on_the_results": {"notes": ["Every transition is moved up by 1.29 eV, which makes the least direct gap 2.93 eV, as in HSE06. The band gap in HSE06 is 2.80 eV, and without phonons nothing is absorbed between the two.", "The transition across r²SCAN+U's least direct gap, at the zone-boundary point k = (0, 1, 0), is weak: its Kane energy 2|p|²/m is 0.03 eV, as a mean over polarisations. No transition at that point up to 3.0 eV higher has a mean Kane energy of 1 eV.", "The polarisations' onsets lie close together: their spread, from where one reaches 1 per μm to where all do, is 0.03 eV.", "Up to 10 eV, the mean ε₂, smoothed by 0.1 eV, has peaks of 5.3 at 3.4 eV, 1.6 at 4.3 eV, 2.1 at 5.3 eV and 3.1 at 8.0 eV.", "Sunlight (AM1.5G) offers 3.1 mA/cm² above the band gap of 2.80 eV, of which a film 500 nm thick on a mirror, with no reflection at its front, absorbs 2.0 by direct transitions. With only the radiative loss of a perfect absorber with that gap, a film's efficiency would be 4.5%.", "The remaining notes are on the crystal's structure and ground state.", "The magnetic order is undecided, since the lowest states are too close to rank with confidence.", "The gap depends on the order: in r²SCAN+U and on the same k-points, another state, with opposed spins and no net moment, has a gap that is 0.07 eV wider."]}, "run_times": {"this_property": ["HSE06 single point with band energies (9 atoms, 63 k-points, bands at 8 k-points, spin-polarised): 23 s on 16 vCPUs (AMD EPYC).", "r²SCAN+U single point with independent-particle optics (9 atoms, 384 k-points, 81 bands, k·p interpolation between the k-points, spin-polarised): 61 s on 16 vCPUs (AMD EPYC).", "r²SCAN+U single point with independent-particle optics (9 atoms, 384 k-points, 1 k-point for the optics, 19 empty bands, spin-polarised): 48 s on 16 vCPUs (AMD EPYC).", "Together these used 35 vCPU-minutes."]}}